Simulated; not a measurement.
{"formula": "Y2Ag2NpS6", "space_group": "C2/m", "property": "relaxed structure and formation energy", "method": {"name": "r²SCAN", "program": "dft", "known_error": "On compounds of Pa to Cm in our tests, with or without rVV10, it missed over 50 measured formation enthalpies by 0.07 to 0.08 eV per atom and 147 volumes by 2.2% on average."}, "notes": ["A learned potential took the relaxation's first steps, and DFT finished it. No distortion of lower symmetry was looked for, except any that an order of spins or orbitals brings, so the crystal may be unstable against one.", "The values with spin–orbit coupling rest on a further run, with no atom moved and the spins started along c. All the others leave it out. With Pa to Cm we haven't tested the coupling's effect on the formation energy against measurement, and it can differ much between functionals and between programs.", "The hull is built from a list of measured and predicted phases of these elements, in the same method. Most of those were relaxed by a learned potential and then loosely by DFT, which in a few left the potential's cell as it was.", "In our tests the cohesive energies of 22 transition metals missed by 0.4 eV per atom on average, and a compound carries its elements' errors in proportion.", "In our tests the cohesive energies of Th to Cm missed by up to 1 eV per atom.", "A label such as S1 counts that element's sites, in the structure's order.", "Our list of phases has no other structure of this formula, so none was compared.", "A partly filled 5f shell has several states in r²SCAN, and a calculation can end in one that is up to 0.1 eV per atom above the lowest, with another gap and another ranking of the magnetic orders.", "The moments on neptunium are the spins alone, without the orbital moment, which opposes the spin and is usually as large or larger. The real moments on neptunium, and their order, may be quite different, or they may vanish.", "Neptunium has no stable isotope, so this crystal is radioactive.", "With spin–orbit coupling a gap in r²SCAN is usually too narrow, so it needn't be nearer the real one than the gap without.", "r²SCAN can choose the wrong magnetic order, or give one to a crystal that really has none."], "values": {"formation_energy_eV_per_atom": -1.63, "energy_above_hull_meV_per_atom": 24, "cohesive_energy_eV_per_atom": 4.91, "band_gap_eV": 1.32, "gap_is_direct": false, "least_direct_gap_eV": 1.39, "density_g_per_cm3": 5.11, "volume_Å3_per_atom": 24.31, "magnetic_order": "antiferromagnetic", "kind_of_order_is_decided_in_this_method": true, "net_moment_μB_per_formula_unit": 0.0, "formation_energy_with_spin_orbit_eV_per_atom": -1.625, "band_gap_with_spin_orbit_eV": 1.22, "dimensions_of_bonding": 3, "is_polar": false, "nearest_neighbours_Å": {"Ag–S": 2.51, "Np–S": 2.69, "Y–S": 2.74}, "neighbours": {"Ag": "4 S (2 at 2.51 and 2 at 2.84 Å, the nearest two 157° apart) and 1 Ag at 3.02 Å [AgS₄, with angles of 95, 97, 116 and 157°]", "Y": "6 S (4 at 2.74 and 2 at 2.76 Å) [YS₆ octahedron, angles 84 to 96°]", "Np": "6 S (2 at 2.69 and 4 at 2.73 Å) [NpS₆ octahedron, angles 84 to 96°]", "S1": "1 Np at 2.69 Å, 2 Y at 2.76 Å and 2 Ag at 2.84 Å", "S2": "1 Ag at 2.51 Å, 1 Np at 2.73 Å and 2 Y at 2.74 Å"}, "shortest_distances_of_other_pairs_Å": {"Ag–Np": 3.57}, "lowest_mixture_of_other_formulas": [{"formula": "YAgS2", "space_group": "Pnma", "share_of_atoms": 0.727, "formation_energy_eV_per_atom": -1.566, "structure_is_by_analogy": true}, {"formula": "Np3S5", "space_group": "Pnma", "share_of_atoms": 0.182, "formation_energy_eV_per_atom": -2.105, "structure_is_from": "the Materials Project"}, {"formula": "NpS3", "space_group": "P2_1/m", "share_of_atoms": 0.091, "formation_energy_eV_per_atom": -1.451, "structure_is_by_analogy": true}], "energy_above_that_mixture_meV_per_atom": 24}, "structure": {"cell": {"a": 6.939, "b": 12.132, "c": 6.463, "beta": 100.6}, "sites": [["Ag", "4g", 0, 0.1246, 0], ["Y", "4h", 0, 0.3344, 0.5], ["Np", "2c", 0, 0, 0.5], ["S", "4i", 0.2873, 0, 0.2716], ["S", "8j", 0.2026, 0.1664, 0.7264]], "relaxed_in": "r²SCAN", "before_relaxation": {"source": "a calculated one from the Alexandria database", "space_group": "C2/m", "cell": {"a": 6.953, "b": 12.165, "c": 6.522, "beta": 99.27}, "sites": [["Ag", "4g", 0, 0.1232, 0], ["Y", "4h", 0, 0.3347, 0.5], ["Np", "2c", 0, 0, 0.5], ["S", "4i", 0.2904, 0, 0.2747], ["S", "8j", 0.1972, 0.1659, 0.7227]]}}, "notes_on_the_results": {"notes": ["Through its 4 S, Ag shares edges with 1 Ag and 2 Np, and corners with 8 Y. Through its 6 S, Y shares edges with 3 Y and 3 Np, and corners with 8 Ag. Through its 6 S, Np shares edges with 4 Ag and 6 Y.", "The formation energy is relative to fcc Ag, hcp Y (ferromagnetic in r²SCAN, unlike the real metal; the moments lower that metal by about 40 meV per Y atom), α-Np and orthorhombic S₈.", "Its gap is called direct or indirect in the zone of the magnetic cell, which is twice as large as the crystal's primitive cell and folds its bands. r²SCAN puts the filled 5f levels of neptunium too high and the empty ones too low, so the real gap may be much wider than r²SCAN's."]}, "run_times": {"relaxation_and_ground_state": ["The learned potential PET-OMat, first guess at the structure, which DFT may not use (11 atoms): 8 s on 4 vCPUs (AMD EPYC).", "r²SCAN single point, 8 runs: from 20 s (11 atoms, 36 k-points, light settings) to 3.5 min (22 atoms, 18 k-points, spin-polarised, light settings) on 4 vCPUs (Intel Xeon), summing to 12 min.", "r²SCAN single point, 4 runs (spin-polarised): from 24 s (11 atoms, 135 k-points) to 3.0 min (22 atoms, 80 k-points) on 16 vCPUs, summing to 6.1 min.", "r²SCAN relaxation, 3 runs (spin-polarised): from 48 s (11 atoms, 36 k-points, 9 steps) to 2.7 min (11 atoms, 135 k-points, 7 steps) on 16 vCPUs, summing to 4.9 min.", "r²SCAN single point with band energies, 4 runs (22 atoms, spin-polarised): from 2.0 min (12 k-points, bands at 14 k-points) to 10 min (80 k-points, bands at 105 k-points) on 16 vCPUs, summing to 21 min.", "r²SCAN+SOC single point with band energies, 2 runs (22 atoms, 12 k-points): 12 min (bands at 14 k-points) and 96 min (with a search for the band edges over many further k-points) on 16 vCPUs (Intel Xeon).", "Together these used 38 vCPU-hours."]}}